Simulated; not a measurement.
{"formula": "TiPd2Cu2", "space_group": "C2/m", "property": "plasma frequency and Fermi velocity", "method": {"name": "r²SCAN", "program": "The DFT code and BoltzTraP2 26.3.1", "known_error": "In our tests on 28 metals, its plasma frequencies missed the measured ones by 13% in the median and were mostly too high, most of all in the magnets Fe and FeSn, at 1.7 and 2.6 times the measured."}, "notes": ["BoltzTraP2 interpolated the bands from 814 irreducible k-points. The sums over the Fermi surface are at 300 K, without spin–orbit coupling. The plasma frequency is Drude's, unscreened. All electrons are taken to have one mean free path λ, which isn't calculated. Correlations that make electrons heavier are left out."], "structure": {"cell": {"a": 8.438, "b": 3.707, "c": 5.947, "beta": 132.79}, "sites": [["Ti", "2a", 0, 0, 0], ["Pd", "4i", 0.4081, 0, 0.203], ["Cu", "4i", 0.1964, 0, 0.591]], "relaxed_in": "r²SCAN", "starting_structure": "a calculated one from the Alexandria database"}, "values": {"plasma_frequency_eV": 4.35, "rms_fermi_velocity_1e5_m_per_s": 4.48, "resistivity_times_mean_free_path_1e-16_ohm_m2": 12.1, "lowest_plasma_frequency_eV": 3.84, "highest_plasma_frequency_eV": 4.76, "resistivity_times_mean_free_path_along_best_axis_1e-16_ohm_m2": 9.62, "resistivity_times_mean_free_path_along_worst_axis_1e-16_ohm_m2": 15.6}, "ground_state": {"method": "r²SCAN", "program": "dft", "energy_above_hull_meV_per_atom": 50, "magnetic_order": "none"}, "notes_on_the_results": {"notes": ["The plasma frequency is 4.76 eV along b, 4.41 at 3° from the normal to the ab plane and 3.84 at 3° from a, with a root mean square of 4.35. On their own k-mesh, these sums have 0.49 states per eV and atom at the Fermi level.", "The resistivity times λ is 9.62 × 10⁻¹⁶ Ω m² along b, 12.7 at 9° from the normal to the ab plane and 15.6 at 9° from a, with a harmonic mean of 12.1."]}, "run_times": {"this_property": ["r²SCAN single point with band energies, 2 runs (5 atoms, 672 k-points): 34 s (bands at 323 k-points) and 48 s (bands at 320 k-points) on 4 vCPUs (Intel Xeon).", "r²SCAN single point with band energies (5 atoms, 672 k-points, bands at 814 k-points): 8 s on 16 vCPUs (AMD EPYC).", "BoltzTraP2, band interpolation and Boltzmann transport, 2 runs (5 atoms, 4 bands): 7 s (323 irreducible k-points) and 7 s (814 irreducible k-points) on 4 vCPUs.", "Together these used 8.5 vCPU-minutes."]}}